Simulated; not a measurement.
{"material": "amorphous SiO₂/largely crystalline HfO₂ with an oxide layer of 50% Ag and 50% Lu, at 10.9×10¹⁴ cations/cm²", "family": "thinner and thicker dipole layers between amorphous silica and largely crystalline hafnia", "design": {"dopant": "Lu", "codopant": "Ag", "share": 50, "cations": 12}, "added_cations_1e14_per_cm2": {"Ag": 5.44, "Lu": 5.44}, "method": "Learned potentials made this structure. NEP89 quenched the two films, and PET-MAD relaxed them, and then, with every mass set to 25 u, melted the middle of the stack at 5000 K, held it at 3200 K for 4.5 ps, cooled it to 1400 K in 9 ps and then to 100 K, and relaxed it. r²SCAN at 500 eV (PAW, Γ point, dipole correction) then relaxed it for up to 12 steps, towards 0.12 eV/Å. Atoms tagged 0 stayed where the potentials put them, and those tagged 2 moved as one body. The undoped stacks' and crystalline oxides' values were calculated beforehand in the DFT code, with the same PAW files. A threshold shift is the vacuum step of a blank, which is the same stack with a layer of HfO₂, less this stack's. The blank's layer has as many cations as this one. What HSE06 adds to the blank is taken from a blank with eight. No cell was tested for whether bonds still join the silica to the hafnia.", "check_against_measurements": "At this dose the method failed its check. With La, Al and Y, mean shifts from the blank were 0.37 V off, where predicting no shift gives 0.29, though the three came out in the measured order. From the stack with no layer, which wasn't the check's zero, they were 0.20 V off. The measured values were interpolated or scaled from other doses, and the other elements and quantities are unchecked at this one. No measured shift was compared for Ag. No measured shift was compared for Lu.", "limits": "There is no silicon channel, gate metal or fixed charge, and the layer was put at the interface by hand. The potentials have no explicit long-range electrostatics. PET-MAD's energies favour large dipoles more than r²SCAN's do, so it probably exaggerates differences between layers. The slab's free faces can set its gap. The melt's height is fixed by an assumed volume for each oxide, which the added thickness mostly repeats.", "note": "This is one small glass. Its step scatters from glass to glass by 0.6 to 1.2 V, depending on the layer, so only the mean of many is a prediction. A state's shares are as the DFT code divides it among the atoms, and another division would give other shares.", "zero_of_the_shifts": "The blank only adds HfO₂ to HfO₂, which should shift nothing, yet its vacuum step lies 0.41 ± 0.05 V from that of the stack with no layer, for an unknown cause. So the zero of these shifts is unsure by about that much, and those from the blank were mostly more negative than the measured ones.", "threshold_shift_of_all_cells_V": {"mean": -1.001, "standard_error": 0.092, "cells": 122, "mean_from_the_stack_with_no_layer": -0.573}, "r2SCAN": {"vacuum_step_hafnia_less_silica_eV": -0.252, "slab_gap_eV": 2.421, "highest_filled_state_shares": {"Si": 0.0, "O": 0.41, "Hf": 0.03, "Lu": 0.01, "Ag": 0.54}, "lowest_empty_state_shares": {"Si": 0.05, "O": 0.49, "Hf": 0.02, "Lu": 0.06, "Ag": 0.38}, "threshold_shift_V": -1.468, "largest_force_left_eV_per_angstrom": 0.078, "dopants": {"Ag": {"effective_coordination_number": 4.08, "oxygen_bond_angstrom": 2.391, "share_of_its_oxygens_on_Si": 0.52, "share_of_its_oxygens_on_Hf": 0.68}, "Lu": {"effective_coordination_number": 5.16, "oxygen_bond_angstrom": 2.206, "share_of_its_oxygens_on_Si": 0.56, "share_of_its_oxygens_on_Hf": 0.59}}, "Si_O_Si_bridges": 37, "oxygens_on_one_Si": 22, "O_O_bonds": 0}, "structure_from_the_learned_potentials": {"cell_angstrom": [10.5, 10.5, 30.0], "elements": "Si O O Si Si O O O O Si O O O Si O Si O Si O O O O Si O Si Si Si Si O O Si O O O Si Si Si Si O O O O Si O O O Si O O O O O O O O Si O O O O O O O O O Si O Si O Si O Si O O O Hf O O Hf O Hf Hf Hf O O Hf Hf O Hf O O O Hf O Hf O O O O O Hf Hf O O Hf O Hf O O O O O O Hf Hf O O Hf O O O O O Hf O Hf O O O Hf O Hf O O O Hf Hf O O Hf O O O O Lu Ag Ag Lu O Lu Lu O O Ag Ag O O O Ag O O O Lu Ag O O Lu O", "tags": "011110101110101011011100011100110011010010000101001111111101111000100001212211212121211222211211112122212211112111122122121122222212211212112121111111111111111111111111", "positions_angstrom": [[6.169, 8.598, 8.609], [2.384, 2.105, 12.063], [9.768, 3.196, 9.846], [1.021, 10.118, 14.291], [9.693, 6.857, 11.872], [3.147, 6.063, 6.85], [9.32, 5.344, 11.354], [7.966, 6.501, 6.106], [5.363, 8.29, 9.996], [3.647, 10.078, 17.078], [10.066, 4.103, 14.939], [3.481, 0.656, 8.269], [6.981, 2.179, 11.798], [1.668, 5.991, 7.54], [0.071, 8.039, 18.781], [1.436, 3.488, 6.241], [10.103, 10.167, 13.494], [3.196, 1.596, 13.368], [7.749, 8.847, 8.8], [1.533, 8.594, 14.519], [5.124, 0.956, 10.315], [2.631, 8.77, 10.291], [9.06, 3.06, 6.586], [9.16, 4.525, 7.231], [2.323, 1.757, 8.457], [10.074, 3.929, 11.239], [4.001, 5.73, 12.384], [1.328, 7.834, 9.992], [2.502, 4.258, 5.228], [5.231, 5.897, 5.45], [9.061, 8.087, 9.334], [9.493, 3.061, 12.542], [0.892, 1.212, 8.979], [1.892, 6.64, 9.02], [4.021, 8.183, 10.912], [8.894, 3.302, 14.165], [6.396, 6.218, 6.594], [10.482, 7.2, 17.368], [6.425, 4.864, 7.531], [9.197, 1.808, 7.62], [2.921, 8.794, 17.793], [5.918, 7.503, 7.449], [6.14, 3.351, 6.954], [2.119, 2.193, 6.905], [5.834, 2.175, 8.023], [2.818, 2.897, 9.564], [3.899, 4.96, 5.877], [6.85, 10.248, 12.19], [10.445, 3.09, 5.646], [4.702, 3.563, 6.205], [9.283, 7.004, 13.399], [8.95, 3.632, 21.088], [1.167, 4.216, 11.29], [3.738, 4.223, 11.814], [3.14, 6.269, 13.658], [5.888, 0.998, 11.745], [3.777, 6.59, 11.045], [9.149, 0.726, 10.138], [7.493, 2.953, 6.071], [8.536, 1.751, 14.499], [8.727, 7.792, 10.916], [0.093, 8.677, 9.32], [0.72, 7.219, 11.389], [9.209, 6.753, 8.438], [0.376, 6.528, 6.619], [5.028, 0.92, 8.688], [9.658, 8.124, 16.287], [9.854, 1.72, 9.102], [5.696, 10.062, 8.188], [9.309, 6.097, 6.989], [1.32, 4.409, 7.6], [2.542, 3.376, 11.096], [7.449, 9.984, 22.955], [9.576, 5.824, 17.521], [2.196, 2.248, 24.72], [5.7, 3.62, 23.245], [4.713, 1.204, 12.889], [1.423, 6.705, 16.797], [3.951, 6.203, 24.348], [5.725, 8.654, 21.068], [2.199, 3.618, 23.247], [6.359, 8.259, 17.157], [9.199, 8.87, 23.248], [7.102, 6.708, 16.052], [5.702, 5.058, 24.771], [7.442, 2.294, 20.663], [0.572, 7.339, 20.668], [7.448, 7.458, 22.763], [0.451, 6.205, 24.348], [0.446, 7.457, 22.763], [9.199, 7.5, 24.721], [4.614, 7.422, 15.717], [3.467, 8.381, 14.258], [5.701, 10.308, 24.77], [1.834, 4.135, 19.241], [2.144, 8.427, 20.998], [7.655, 8.733, 18.721], [3.304, 0.473, 20.339], [2.196, 7.498, 24.723], [0.051, 3.064, 18.831], [2.198, 8.869, 23.249], [7.451, 6.205, 24.347], [3.944, 7.457, 22.764], [0.734, 0.276, 18.932], [0.449, 0.956, 24.345], [0.449, 9.983, 22.957], [9.437, 9.931, 19.124], [5.104, 7.323, 18.488], [3.724, 3.197, 18.807], [7.701, 5.956, 19.877], [0.445, 2.206, 22.761], [0.358, 5.469, 20.041], [5.086, 10.017, 17.889], [9.074, 4.506, 19.247], [7.398, 7.731, 20.559], [9.199, 10.308, 24.771], [3.943, 2.206, 22.762], [3.711, 2.93, 16.701], [0.451, 4.734, 22.958], [2.2, 10.307, 24.772], [2.821, 5.894, 19.113], [5.697, 2.25, 24.716], [3.95, 9.891, 15.501], [3.365, 6.727, 17.415], [2.202, 5.057, 24.772], [3.95, 0.956, 24.346], [9.196, 2.25, 24.717], [3.95, 4.733, 22.958], [5.697, 7.499, 24.719], [9.2, 3.62, 23.245], [4.094, 4.947, 16.465], [7.45, 0.956, 24.344], [3.949, 9.982, 22.958], [5.86, 1.321, 19.78], [2.373, 3.425, 21.021], [5.699, 8.87, 23.247], [4.126, 2.209, 20.546], [7.445, 2.209, 22.76], [5.728, 3.484, 21.158], [0.716, 1.57, 17.464], [9.2, 5.058, 24.771], [9.301, 8.494, 20.985], [7.45, 4.735, 22.955], [1.748, 3.346, 17.154], [9.002, 10.187, 15.524], [5.233, 5.337, 19.894], [1.08, 1.101, 20.956], [3.941, 9.063, 19.925], [5.6, 2.325, 16.595], [9.006, 6.038, 15.283], [6.741, 1.148, 17.834], [8.523, 0.632, 20.304], [5.543, 5.862, 12.945], [6.108, 1.111, 14.744], [6.726, 4.304, 11.874], [0.628, 0.414, 15.69], [7.718, 3.078, 18.773], [7.645, 4.375, 14.422], [1.682, 4.789, 14.708], [9.102, 0.652, 17.474], [2.354, 0.225, 13.6], [7.024, 9.874, 16.157], [5.675, 5.506, 15.1], [6.764, 7.979, 12.459], [2.84, 0.995, 17.242], [3.271, 2.572, 14.647], [8.732, 0.854, 12.153], [4.253, 8.726, 12.428]]}, "structure_after_r2SCAN": {"cell_angstrom": [10.5, 10.5, 30.0], "elements": "Si O O Si Si O O O O Si O O O Si O Si O Si O O O O Si O Si Si Si Si O O Si O O O Si Si Si Si O O O O Si O O O Si O O O O O O O O Si O O O O O O O O O Si O Si O Si O Si O O O Hf O O Hf O Hf Hf Hf O O Hf Hf O Hf O O O Hf O Hf O O O O O Hf Hf O O Hf O Hf O O O O O O Hf Hf O O Hf O O O O O Hf O Hf O O O Hf O Hf O O O Hf Hf O O Hf O O O O Lu Ag Ag Lu O Lu Lu O O Ag Ag O O O Ag O O O Lu Ag O O Lu O", "tags": "011110101110101011011100011100110011010010000101001111111101111000100001212211212121211222211211112122212211112111122122121122222212211212112121111111111111111111111111", "positions_angstrom": [[6.169, 8.598, 8.609], [2.538, 1.896, 11.912], [9.836, 3.203, 9.804], [1.252, 9.733, 13.944], [9.694, 6.75, 11.891], [3.147, 6.063, 6.85], [9.44, 5.178, 11.483], [7.966, 6.501, 6.106], [5.362, 8.224, 9.962], [3.93, 9.484, 16.937], [10.216, 3.619, 14.825], [3.481, 0.656, 8.269], [7.132, 2.032, 11.772], [1.668, 5.991, 7.54], [0.549, 7.332, 18.509], [1.436, 3.488, 6.241], [10.315, 9.773, 13.178], [3.339, 1.312, 13.194], [7.749, 8.847, 8.8], [1.687, 8.186, 14.157], [5.149, 0.996, 10.289], [2.67, 8.624, 10.422], [9.06, 3.06, 6.586], [9.16, 4.525, 7.231], [2.323, 1.757, 8.457], [10.217, 3.783, 11.252], [4.262, 5.437, 12.215], [1.326, 7.777, 10.052], [2.502, 4.258, 5.228], [5.231, 5.897, 5.45], [9.048, 8.063, 9.36], [9.677, 2.748, 12.418], [0.892, 1.212, 8.979], [1.892, 6.64, 9.02], [4.084, 7.965, 10.908], [9.045, 2.84, 14.031], [6.396, 6.218, 6.594], [10.923, 6.541, 17.092], [6.425, 4.864, 7.531], [9.197, 1.808, 7.62], [3.257, 8.174, 17.642], [5.918, 7.503, 7.449], [6.14, 3.351, 6.954], [2.119, 2.193, 6.905], [5.834, 2.175, 8.023], [2.868, 2.912, 9.473], [3.899, 4.96, 5.877], [6.92, 10.063, 11.931], [10.445, 3.09, 5.646], [4.702, 3.563, 6.205], [9.223, 6.922, 13.409], [9.318, 2.867, 20.768], [1.311, 4.071, 11.329], [3.99, 3.949, 11.645], [3.41, 5.771, 13.559], [6.019, 0.897, 11.647], [3.887, 6.358, 10.942], [9.149, 0.676, 10.06], [7.493, 2.953, 6.071], [8.727, 1.284, 14.3], [8.706, 7.628, 10.907], [0.089, 8.646, 9.41], [0.716, 7.107, 11.415], [9.209, 6.753, 8.438], [0.376, 6.528, 6.619], [5.028, 0.92, 8.688], [10.027, 7.493, 16.1], [9.854, 1.72, 9.102], [5.696, 10.062, 8.188], [9.309, 6.097, 6.989], [1.32, 4.409, 7.6], [2.673, 3.229, 11.043], [7.912, 9.177, 22.643], [10.017, 5.18, 17.252], [2.658, 1.441, 24.409], [6.163, 2.813, 22.933], [4.885, 0.979, 12.824], [1.845, 6.157, 16.389], [4.414, 5.396, 24.036], [6.219, 7.927, 20.79], [2.662, 2.811, 22.936], [6.63, 7.622, 16.992], [9.662, 8.063, 22.936], [7.337, 6.048, 15.951], [6.165, 4.251, 24.46], [7.867, 1.488, 20.356], [1.103, 6.559, 20.336], [7.911, 6.651, 22.452], [0.914, 5.398, 24.036], [0.909, 6.65, 22.452], [9.662, 6.692, 24.409], [4.89, 6.893, 15.606], [3.602, 7.789, 14.189], [6.164, 9.501, 24.459], [2.134, 3.46, 19.034], [2.601, 7.746, 20.758], [8.035, 7.983, 18.447], [3.756, -0.199, 19.969], [2.659, 6.691, 24.411], [0.398, 2.352, 18.597], [2.661, 8.062, 22.937], [7.914, 5.398, 24.035], [4.407, 6.65, 22.453], [1.073, -0.431, 18.602], [0.912, 0.148, 24.034], [0.912, 9.176, 22.646], [9.816, 9.175, 18.818], [5.393, 6.656, 18.342], [4.136, 2.686, 18.582], [8.02, 5.208, 19.549], [0.908, 1.399, 22.45], [0.613, 4.693, 19.842], [5.44, 9.366, 17.585], [9.408, 3.779, 18.98], [7.87, 6.973, 20.299], [9.662, 9.501, 24.459], [4.406, 1.399, 22.45], [4.063, 2.357, 16.522], [0.914, 3.927, 22.646], [2.663, 9.5, 24.46], [2.869, 5.394, 18.95], [6.16, 1.443, 24.405], [4.058, 9.351, 15.325], [3.7, 6.098, 17.268], [2.665, 4.25, 24.461], [4.413, 0.149, 24.034], [9.659, 1.443, 24.405], [4.412, 3.926, 22.646], [6.16, 6.692, 24.407], [9.662, 2.813, 22.934], [4.466, 4.373, 16.323], [7.913, 0.149, 24.032], [4.412, 9.175, 22.646], [6.267, 0.626, 19.406], [2.764, 2.674, 20.743], [6.162, 8.063, 22.935], [4.547, 1.535, 20.242], [7.908, 1.402, 22.449], [6.183, 2.711, 20.859], [1.046, 0.931, 17.216], [9.663, 4.251, 24.459], [9.777, 7.691, 20.67], [7.913, 3.928, 22.644], [2.089, 2.757, 16.976], [9.354, 9.404, 15.257], [5.669, 4.601, 19.589], [1.564, 0.242, 20.668], [4.387, 8.353, 19.751], [5.854, 1.598, 16.213], [9.207, 5.532, 15.136], [7.121, 0.54, 17.453], [8.944, -0.168, 20.056], [5.803, 5.599, 12.724], [6.144, -0.088, 14.478], [7.086, 4.169, 11.511], [0.884, -0.077, 15.392], [8.11, 2.323, 18.434], [7.812, 3.926, 14.211], [1.886, 4.195, 14.7], [9.401, -0.099, 17.192], [2.542, -0.083, 13.306], [7.364, 9.125, 15.832], [5.907, 4.983, 14.848], [6.873, 7.928, 12.73], [3.166, 0.423, 17.102], [3.373, 2.224, 14.512], [8.838, 0.572, 12.092], [4.411, 8.361, 12.453]]}, "run_times": ["melt and quench of 2 cells with the learned potential PET-MAD, 64 runs (168 atoms): 2,308 to 5,326 s each on 4 vCPUs (AMD EPYC, Intel Xeon).", "r²SCAN relaxation, 125 runs (168 atoms): 147 to 1,434 s each on 16 vCPUs (AMD EPYC, Intel Xeon).", "HSE06 single point, 4 runs (168 atoms): 546 to 1,213 s each on 16 vCPUs (AMD EPYC, Intel Xeon)."]}